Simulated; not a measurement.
{"subject": "A step of wet etching: the Ge–Ge bond of GeH₂(GeH₃)–GeH₃, attacked in water by HOCl, as an oxidant, with 3 further water molecules", "context": "The cluster is a free molecule that stands for one site of germanium, with no lattice to hold it. The etchant is met in hypochlorite baths. Clusters and etchants are crossed systematically, so this needn't be a workable etch, and one step's rate isn't a film's etch rate.", "cluster_smiles": "[GeH3][GeH2:1][GeH3:2]", "etchant_smiles": "[OH:3][Cl:4]", "numbered_atoms": "1 is the centre, 2 leaves it, and 3 or an atom like it attacks, and parts from 4. Protons on N, O, S and halogens are free to move, so the names are of the starting forms.", "total_charge": 0, "method": {"search": "A learned potential (OrbMol-v2), with a correction for the solvent that we fitted to DFT, searched at random for the complexes, intermediates and saddles, with protons passing directly or by way of the other molecules. It kept only paths on which the named etchant breaks the named bond, though a water may bind the centre too, and which leave the cluster's other bonds whole. So an attack by another of the molecules, on another bond or on a capping group may be faster. Most of that search ran on a quicker network that we taught to copy the potential, which then refined the lowest. A further search sought only a 1,2-shift, in which the oxidant's O binds one end of the bond, and the other end moves on to it as the oxidant splits. All structures are closed shells, so no path by way of radicals, or of the solid's own electrons and holes, was searched.", "structures_and_vibrations": "B3LYP-D4 in PySCF, in a C-PCM continuum of water with SMD's radii (but at least 2 Å for metals), then converged the lowest candidates, followed each saddle downhill to both its ends by relaxations in short steps, and gave the vibrations, by differences of its forces. Its basis is def2-SVP on H to F, and def2-TZVP on heavier atoms without the main groups' f functions, with diffuse functions on N, chalcogens and halogens. Every structure, vibration and energy here is from DFT or beyond. ", "energies": "Final energies are single points by PySCF, in the def2-TZVPD basis with density fitting, in SMD's continuum of water at 25 °C, with SMD18's radii for Br and I and at least 2 Å for each metal. Elements past Kr have def2's scalar-relativistic core potentials, and there is no other relativity, no spin–orbit coupling and no counterpoise correction. The second continuum is C-PCM, with 1.2 times the van der Waals radii (1.32 Å for H, and at least 2.4 Å for metals) and no surface tensions. The values in a vacuum are on the same structures. There most ions with two or more negative charges don't bind their last electrons, which only the basis holds in. CCSD(T) is a composite estimate of its basis limit in a vacuum, with ωB97M-V's solvation energy added: Hartree–Fock in quadruple zeta, MP2's correlation extrapolated from triple and quadruple zeta (both by PySCF), and Psi4's DLPNO-CCSD(T) less its local MP2 in triple zeta, with its normal cut-offs, but for a tight one on pairs and looser ones on triples. The bases are jun-cc-pV(n+d)Z for H, B to F and Al to Cl, cc-pwCVnZ for the d block, and aug-cc-pwCVnZ less its highest diffuse shell for the heavier p block, with core potentials from Cu on. The d block's outer cores and the heavier p block's d shells are correlated, and other cores are frozen. On 14 small reactions of ours, the local approximation was 0.014 eV (0.6% of their mean size) from canonical CCSD(T) on average, and at most 0.04 eV (3%), and bound every complex a little too weakly.", "charges_and_bond_orders": "Charges, Wiberg's bond orders (both in intrinsic atomic orbitals) and frontier levels are ωB97M-V's in SMD. Atoms are numbered by their lines in that point's own structure, and angles are in degrees.", "free_energies": "A free energy adds to each method's energy the zero-point and thermal terms of a rigid rotor and harmonic oscillator, with Grimme's free-rotor entropy for soft modes, at 1 mol/L. Each state is the lowest arrangement that was found for it, with no symmetry number or entropy of conformers, so values are for one bond. Changes of conformer and of hydrogen bonds, the moves of protons away from an intermediate's centre or within the reactants' and products' complexes, and a metal's uptake of water are all taken to be fast.", "barriers_and_rates": "The barrier is the largest rise in free energy along the path, from the separate reactants, their complex, or any intermediate that is reached before that rise's top. B3LYP-D4, with estimated thermal terms, judges which minima off the path are so reached. But where such a minimum seemed deep enough to raise the barrier, and its way in lay within about 30 kJ/mol of that top, ωB97M-V at 25 °C settles it for all methods. Every method's barrier is along the path that is lowest by ωB97M-V, which needn't be its own lowest. Rates are Eyring's, with no tunnelling or recrossing. The continuum is that of pure water at 25 °C at every temperature, which is a rough stand-in for a hot or concentrated bath, and its own entropy is counted in the energy. Bringing molecules together costs a gas's entropy here, so a barrier from the separate reactants probably grows too fast with temperature, by roughly 15 kJ/mol in 100 K, and these rates give no reliable activation energy."}, "known_errors": "These calculations missed their check against measurements, in every method. On 31 measured rates of molecules in water, ωB97M-V's barriers are 13 kJ/mol (17%) off on average, which is over a hundredfold in rate. It orders 49 of 53 clearly different pairs of molecules' rates rightly, but its differences are about as far off as the measured ones are large. Against 19 etch rates of Si, Ge and their compounds, each taken as one site's barrier, it's 27 kJ/mol (30%) off, and orders only 16 of 21 clear pairs rightly, so it doesn't predict selectivities. Its 22 activation energies are 30 kJ/mol (51%) too low on average. No molecule tested an oxidation, fluoride's attack on Si, or any bond of Si or Ge but Si–O, and nothing tested HfO₂, ZrO₂, a low-k film or any III–V compound but AlN. For bonds of Ge, ωB97M-V rightly makes SiGe slower than Si in TMAH, but with a barrier 40 kJ/mol (46%) too high. That of Ge in H₂O₂ is 57 (83%) too high, which wrongly makes it slower than Si there, though it really etches far faster. The products' complex is the lowest oxidised form that was found, which may lie further steps beyond the last saddle. The search sought only the transfer of the oxidant's O, and not of its Cl, which may be much faster. In our own tests, three new searches in place of the one, with an earlier and less thorough way of following them up, moved 102 barriers by 4 kJ/mol (6%) on average, 13 of them by over 10, and by at most 26. Converging and vibrating the structures again in a triple-zeta basis on every atom moved 21 smaller cases' barriers by 1.2 kJ/mol (1.4%) on average, and by at most 4. The forces leave out the grid's response. Adding it, on a finer grid, moved 34 structures' free energies by 0.3 kJ/mol on average (0.4% of a typical barrier), and by at most 3.", "separate_reactants": {"about": "The zero of every level is the cluster alone at 1 mol/L, and the etchant together with its waters at 1 mol/L, each in the continuum.", "cluster": {"centre": "Ge2", "centre's_charge": 0.15, "centre's_neighbours": [{"atoms": "Ge2–Ge3", "group": "GeH₃, which leaves", "length_ang": 2.437, "bond_order": 0.99, "charge": 0.28}, {"atoms": "Ge2–Ge1", "group": "GeH₃", "length_ang": 2.437, "bond_order": 0.99, "charge": 0.28, "angle_from_the_leaving_atom": 111}, {"atoms": "Ge2–H7", "group": "H", "length_ang": 1.546, "bond_order": 0.97, "charge": -0.08, "angle_from_the_leaving_atom": 110}, {"atoms": "Ge2–H8", "group": "H", "length_ang": 1.546, "bond_order": 0.97, "charge": -0.08, "angle_from_the_leaving_atom": 110}], "highest_filled_eV": -9.348, "lowest_empty_eV": 1.337}, "etchant_with_its_waters": {"molecules": "HOCl + 3 H₂O", "highest_filled_eV": -10.397}}, "mechanism": "oxidation in one step", "lowest_path_found": [{"point": "the reactants' complex", "molecules": "Ge₃H₈ + HOCl + 3 H₂O", "free_energy_at_25_C_kJ_per_mol": {"ωB97M-V": 26.4, "PBE0-D3(BJ)": 25.8, "r²SCAN-D4": 26.5, "LC-ωPBE-D3(BJ)": 24.9, "ωB97M-V in C-PCM": 41.0}, "energy_without_thermal_terms_by_ωB97M-V_kJ_per_mol": -26.1, "centre": "Ge2", "centre's_charge": 0.14, "centre's_neighbours": [{"atoms": "Ge2–Ge3", "group": "GeH₃, which leaves", "length_ang": 2.436, "bond_order": 1.0, "charge": 0.27}, {"atoms": "Ge2–Ge1", "group": "GeH₃", "length_ang": 2.438, "bond_order": 0.99, "charge": 0.27, "angle_from_the_leaving_atom": 111}, {"atoms": "Ge2–H12", "group": "H", "length_ang": 1.547, "bond_order": 0.97, "charge": -0.07, "angle_from_the_leaving_atom": 109}, {"atoms": "Ge2–H13", "group": "H", "length_ang": 1.542, "bond_order": 0.96, "charge": -0.08, "angle_from_the_leaving_atom": 110}], "imaginary_modes_counted_as_real_per_cm": ["12i"]}, {"point": "saddle 1", "what": "Between the two ends of its descents, Ge2–O4 forms, Ge3–O4 forms, Ge2–Ge3 breaks, O4–Cl5 breaks and H22 moves from O4 to O8.", "unstable_mode_per_cm": "422i", "that_mode_mostly_changes": ["O4–Cl5", "Ge2–O4", "Ge3–O4"], "free_energy_at_25_C_kJ_per_mol": {"ωB97M-V": 143.1, "PBE0-D3(BJ)": 117.7, "r²SCAN-D4": 87.9, "LC-ωPBE-D3(BJ)": 171.1, "ωB97M-V in C-PCM": 154.8}, "energy_without_thermal_terms_by_ωB97M-V_kJ_per_mol": 98.5, "centre": "Ge2", "centre's_charge": 0.25, "centre's_neighbours": [{"atoms": "Ge2–Ge3", "group": "GeH₃(O), which leaves", "length_ang": 2.595, "bond_order": 0.7, "charge": 0.38}, {"atoms": "Ge2–Ge1", "group": "GeH₃", "length_ang": 2.467, "bond_order": 0.92, "charge": 0.26, "angle_from_the_leaving_atom": 96}, {"atoms": "Ge2–O4", "group": "OH(Cl)(Ge)", "length_ang": 2.371, "bond_order": 0.23, "charge": -0.52, "hydrogen_bonds_accepted": 0, "angle_from_the_leaving_atom": 57}, {"atoms": "Ge2–H12", "group": "H", "length_ang": 1.54, "bond_order": 0.96, "charge": -0.07, "angle_from_the_leaving_atom": 110}, {"atoms": "Ge2–H13", "group": "H", "length_ang": 1.538, "bond_order": 0.96, "charge": -0.07, "angle_from_the_leaving_atom": 123}], "other_changing_bonds": [{"atoms": "Ge3–O4", "length_ang": 2.39, "bond_order": 0.22}, {"atoms": "O4–Cl5", "length_ang": 2.02, "bond_order": 0.67}, {"atoms": "O4–H22", "length_ang": 1.024, "bond_order": 0.67}]}, {"point": "the products' complex", "molecules": "Ge₃H₈O + Cl⁻ + H₃O⁺ + 2 H₂O", "free_energy_at_25_C_kJ_per_mol": {"ωB97M-V": -267.1, "PBE0-D3(BJ)": -262.1, "r²SCAN-D4": -269.3, "LC-ωPBE-D3(BJ)": -269.6, "ωB97M-V in C-PCM": -254.2}, "energy_without_thermal_terms_by_ωB97M-V_kJ_per_mol": -324.7, "centre": "Ge2", "centre's_charge": 0.68, "centre's_neighbours": [{"atoms": "Ge2–Ge3", "group": "GeH₃(O), which leaves", "length_ang": 3.275, "bond_order": 0, "charge": 0.82}, {"atoms": "Ge2–Ge1", "group": "GeH₃", "length_ang": 2.437, "bond_order": 0.96, "charge": 0.26}, {"atoms": "Ge2–O4", "group": "O(Ge)", "length_ang": 1.843, "bond_order": 0.7, "charge": -0.89, "hydrogen_bonds_accepted": 1}, {"atoms": "Ge2–H12", "group": "H", "length_ang": 1.542, "bond_order": 0.94, "charge": -0.09}, {"atoms": "Ge2–H13", "group": "H", "length_ang": 1.538, "bond_order": 0.95, "charge": -0.08}]}], "barrier": {"at_25_C_kJ_per_mol": {"ωB97M-V": 143.1, "PBE0-D3(BJ)": 117.7, "r²SCAN-D4": 87.9, "LC-ωPBE-D3(BJ)": 171.1, "ωB97M-V in C-PCM": 154.8}, "range_over_the_methods_kJ_per_mol": 83.2, "that_range_as_percent_of_ωB97M-V's_barrier": 58, "by_ωB97M-V_it_runs": "from the separate reactants to saddle 1", "its_parts_by_ωB97M-V_kJ_per_mol": {"energy_in_a_vacuum": 123.8, "the_continuum": -25.3, "zero_point_energy": -1.2, "thermal_enthalpy": 5.9, "minus_T_times_entropy": 39.9}, "the_same_rise_by_the_structures'_B3LYP-D4_kJ_per_mol": 105.2}, "rates": [{"celsius": 25, "barrier_by_ωB97M-V_kJ_per_mol": 143.1, "log10_of_the_rate_per_second_with_1_mol_per_L_of_etchant": {"ωB97M-V": -12.3, "PBE0-D3(BJ)": -7.8, "r²SCAN-D4": -2.6, "LC-ωPBE-D3(BJ)": -17.2, "ωB97M-V in C-PCM": -14.3}, "log10_of_the_dilute_rate_constant_from_the_separate_reactants_by_ωB97M-V_L_per_mol_s": -12.3}, {"celsius": 80, "barrier_by_ωB97M-V_kJ_per_mol": 151.3, "log10_of_the_rate_per_second_with_1_mol_per_L_of_etchant": {"ωB97M-V": -9.5, "PBE0-D3(BJ)": -5.8, "r²SCAN-D4": -1.4, "LC-ωPBE-D3(BJ)": -13.7, "ωB97M-V in C-PCM": -11.2}}], "rival_saddles": [{"between_the_same_states_as": "saddle 1", "point": "saddle 2", "what": "Between the two ends of its descents, Ge2–O4 forms, Ge3–O4 forms, Ge2–Ge3 breaks, O4–Cl5 breaks and H17 moves from O4 to O6.", "unstable_mode_per_cm": "419i", "that_mode_mostly_changes": ["O4–Cl5", "Ge2–O4", "Ge3–O4"], "free_energy_at_25_C_kJ_per_mol": {"ωB97M-V": 145.7, "PBE0-D3(BJ)": 119.8, "r²SCAN-D4": 90.0, "LC-ωPBE-D3(BJ)": 173.8, "ωB97M-V in C-PCM": 155.2}, "energy_without_thermal_terms_by_ωB97M-V_kJ_per_mol": 96.2, "centre": "Ge2", "centre's_charge": 0.25, "centre's_neighbours": [{"atoms": "Ge2–Ge3", "group": "GeH₃(O), which leaves", "length_ang": 2.595, "bond_order": 0.7, "charge": 0.38}, {"atoms": "Ge2–Ge1", "group": "GeH₃", "length_ang": 2.468, "bond_order": 0.92, "charge": 0.26, "angle_from_the_leaving_atom": 96}, {"atoms": "Ge2–O4", "group": "OH(Cl)(Ge)", "length_ang": 2.372, "bond_order": 0.23, "charge": -0.52, "hydrogen_bonds_accepted": 0, "angle_from_the_leaving_atom": 57}, {"atoms": "Ge2–H12", "group": "H", "length_ang": 1.54, "bond_order": 0.96, "charge": -0.07, "angle_from_the_leaving_atom": 109}, {"atoms": "Ge2–H13", "group": "H", "length_ang": 1.538, "bond_order": 0.96, "charge": -0.07, "angle_from_the_leaving_atom": 123}], "other_changing_bonds": [{"atoms": "Ge3–O4", "length_ang": 2.395, "bond_order": 0.22}, {"atoms": "O4–Cl5", "length_ang": 2.023, "bond_order": 0.67}]}], "net_reaction": {"about": "That bond's reaction with the neutral reagent, between separate molecules in the continuum with no explicit water, each at 1 mol/L but for water, which is pure. The path's own products may differ from these, as by taking up water. Against eight measured equilibria, ωB97M-V's net reactions are 28 kJ/mol (109%) too favourable for the four in which HF replaces a borate's OH, and 6 (47%) off on average for the rest.", "smiles": "OCl + [GeH3][GeH2][GeH3] >> Cl + [GeH3][O][GeH2][GeH3]", "free_energy_at_25_C_kJ_per_mol": {"ωB97M-V": -256.7, "PBE0-D3(BJ)": -241.7, "r²SCAN-D4": -252.8, "LC-ωPBE-D3(BJ)": -258.9, "CCSD(T)": -256.9, "ωB97M-V in C-PCM": -253.0}, "energy_without_thermal_terms_by_ωB97M-V_kJ_per_mol": -259.5}, "starts_in_the_search": 17651, "doubts": ["Some of these results are doubtful; see the notes after them."], "series": ["Ge–GeH₃, with H or GeH₃ on the centre, in which what changes is the number of GeH₃ groups on the centre", "Ge(GeH₃)–GeH₃, with H or OH on the centre, in which what changes is the number of OH groups on the centre", "Ge(GeH₃)–GeH₃, with H or F on the centre, in which what changes is the number of F groups on the centre", "MH₂ with two M′H₃ groups, one of which leaves, in which what changes is the elements M and M′", "GeH₂(GeH₃)–GeH₃ with each etchant"], "structures_ang": {"the separate cluster": ["Ge 0.078 -1.775 1.013", "Ge -0.942 0.286 0.205", "Ge 0.616 1.564 -1.163", "H 1.325 -1.458 1.865", "H -0.905 -2.591 1.881", "H 0.518 -2.656 -0.175", "H -2.202 -0.053 -0.624", "H -1.400 1.145 1.406", "H -0.028 2.865 -1.689", "H 1.074 0.728 -2.376", "H 1.867 1.945 -0.344"], "the reactants' complex": ["Ge -0.645 1.547 2.228", "Ge 0.027 1.883 -0.092", "Ge -1.855 1.544 -1.602", "O 0.290 -1.361 -1.989", "Cl -0.207 -2.633 -3.010", "O -0.928 -1.750 0.241", "O 2.760 -1.635 -0.633", "O 1.337 -1.677 1.736", "H 0.561 1.148 3.108", "H -1.698 0.424 2.331", "H -1.263 2.835 2.812", "H 0.566 3.322 -0.264", "H 1.179 0.921 -0.446", "H -1.398 1.453 -3.074", "H -2.848 2.720 -1.481", "H -2.612 0.248 -1.249", "H -0.245 -1.500 -1.123", "H 1.446 -0.839 2.213", "H -1.503 -0.996 0.445", "H 3.284 -0.830 -0.762", "H 1.984 -1.525 -1.223", "H 1.938 -1.611 0.954", "H -0.170 -1.689 0.882"], "saddle 1": ["Ge 2.125 -1.873 -2.021", "Ge -0.205 -1.419 -1.350", "Ge 0.271 -1.280 1.196", "O -1.825 -0.682 0.216", "Cl -3.774 -0.354 0.636", "O 1.459 1.915 -0.623", "O -1.405 2.577 2.655", "O -1.256 1.873 -0.028", "H 2.229 -2.013 -3.557", "H 3.024 -0.703 -1.566", "H 2.633 -3.168 -1.357", "H -1.086 -2.647 -1.646", "H -0.671 -0.211 -2.181", "H 0.142 0.039 1.970", "H -0.440 -2.447 1.898", "H 1.789 -1.610 1.108", "H -2.320 2.488 2.968", "H 1.631 2.252 -1.516", "H 1.838 1.021 -0.629", "H -1.312 2.194 0.902", "H -0.936 1.836 3.072", "H -1.616 0.314 0.105", "H -0.296 1.899 -0.252"], "the products' complex": ["Ge 1.517 -1.121 -2.235", "Ge 0.938 1.021 -1.227", "Ge -2.228 0.972 -2.063", "O -0.865 1.012 -0.843", "Cl 2.372 -0.949 3.069", "O 0.259 1.307 3.088", "O 0.018 -2.123 1.452", "O -1.305 0.079 1.450", "H 1.049 -1.169 -3.701", "H 3.044 -1.322 -2.185", "H 0.837 -2.269 -1.463", "H 1.151 2.228 -2.162", "H 1.571 1.267 0.153", "H -2.169 2.298 -2.836", "H -1.988 -0.240 -2.976", "H -3.486 0.833 -1.198", "H -0.748 0.627 2.112", "H -0.101 1.392 3.985", "H 0.981 0.627 3.158", "H 0.829 -1.823 1.943", "H 0.323 -2.301 0.546", "H -1.160 0.490 0.503", "H -0.840 -0.837 1.428"], "saddle 2": ["Ge -0.903 2.644 -0.492", "Ge 0.559 1.387 1.048", "Ge 1.725 -0.045 -0.776", "O 1.969 -0.447 1.573", "Cl 3.111 -1.376 2.960", "O 0.030 -2.255 1.653", "O -1.353 -1.309 -2.579", "O -1.962 -1.229 0.110", "H -0.060 3.356 -1.569", "H -1.717 3.698 0.293", "H -1.880 1.674 -1.186", "H 1.592 2.335 1.684", "H -0.359 0.793 2.129", "H 1.483 -1.556 -0.879", "H 1.021 0.615 -1.997", "H 3.216 0.323 -0.819", "H 1.226 -1.140 1.633", "H -0.708 -1.887 1.100", "H -0.344 -2.361 2.541", "H -0.688 -0.627 -2.769", "H -2.117 -1.062 -3.124", "H -1.743 -1.239 -0.853", "H -2.098 -0.292 0.319"]}, "notes_on_the_results": {"doubts": ["The structures' own method gives a barrier 38 kJ/mol lower, so ωB97M-V's own saddle may lie elsewhere."]}, "run_times": ["search by a learned potential (OrbMol-v2) plus a model of solvation, 5 runs (11 to 23 atoms): 83 to 1,497 s each on 16 vCPUs (AMD EPYC).", "convergence of saddles, with the descents to their ends, by B3LYP-D4 in C-PCM water, in PySCF, 3 runs (23 atoms): 950 to 1,094 s each on 8 vCPUs (AMD EPYC, Intel Xeon).", "relaxation of the lowest candidates by B3LYP-D4 in C-PCM water, in PySCF, 3 runs (23 atoms): 205 to 525 s each on 8 vCPUs (AMD EPYC, Intel Xeon).", "search by a learned potential (OrbMol-v2) plus a model of solvation, 3 runs (23 atoms): 316 to 446 s each on 32 vCPUs (AMD EPYC, Intel Xeon).", "vibrations by B3LYP-D4 in C-PCM water, in PySCF, 5 runs (12 to 23 atoms): 108 to 905 s each on 16 vCPUs (AMD EPYC, Intel Xeon).", "def2-TZVPD single points in PySCF, in four functionals in SMD water, and in ωB97M-V also in C-PCM and a vacuum, 10 runs (2 to 23 atoms): 9 to 1,032 s each on 4 vCPUs (AMD EPYC).", "relaxation of the lowest candidates by B3LYP-D4 in C-PCM water, in PySCF, 5 runs (2 to 12 atoms): 16 to 158 s each on 4 vCPUs (AMD EPYC, Intel Xeon).", "vibrations by B3LYP-D4 in C-PCM water, in PySCF, 4 runs (2 to 12 atoms): 7 to 227 s each on 4 vCPUs (AMD EPYC).", "search by a learned potential (OrbMol-v2) plus a model of solvation, 2 runs (2 to 3 atoms): 9 to 51 s each on 4 vCPUs (AMD EPYC)."]}